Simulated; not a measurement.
{"formula": "GdMgGa", "space_group": "P-62m", "property": "magnetic ground state among collinear orders", "method": {"name": "r²SCAN", "program": "dft", "known_error": "On compounds whose moments are Gd's in our tests, it told rightly whether a magnet has a net moment or is an antiferromagnet in 74 of 88, and gave a net moment to 14 of the 68 antiferromagnets. Its competing phases and elements may have used one too. Put on one zero, their energies agreed within 0.13 meV per atom in nine of ten, but about one magnetic run in fifty ended in another state."}, "notes": ["The moments are spins alone, and a site's is that within a sphere whose radius is about 0.4 of its atom's shortest bond.", "A label such as Ga1 counts that element's sites, in the structure's order.", "r²SCAN can choose the wrong magnetic order in a metal."], "caution": "Some of these results are doubtful; see the notes after them.", "values": {"magnetic_order": "antiferromagnetic", "kind_of_order_is_decided_in_this_method": false, "net_moment_μB_per_formula_unit": 0.0, "site_moments_μB": {"Gd": [7.19, -7.19], "Ga1": [0.03, -0.03]}, "list_of_orders": [{"order": "the ground state's order (spins opposed in 2/3 of the Gd–Gd pairs at 3.79 Å, none at 4.45 Å, 2/3 at 5.39 Å, none at 7.30 Å and 2/3 at 7.33 Å)", "energy_meV_per_magnetic_atom": -30}, {"order": "spins opposed in 1/3 of the Gd–Gd pairs at 3.79 Å, none at 4.45 Å, 2/3 at 5.39 Å, 2/3 at 7.30 Å and 2/3 at 7.33 Å", "energy_meV_per_magnetic_atom": -27}, {"order": "spins opposed in 2/3 of the Gd–Gd pairs at 3.79 Å, none at 4.45 Å, none at 5.39 Å, 2/3 at 7.30 Å and 2/3 at 7.33 Å", "energy_meV_per_magnetic_atom": -27}, {"order": "spins opposed in 2/3 of the Gd–Gd pairs at 3.79 Å, none at 4.45 Å, 2/3 at 5.39 Å, 2/3 at 7.30 Å and none at 7.33 Å", "energy_meV_per_magnetic_atom": -26}, {"order": "parallel spins", "energy_meV_per_magnetic_atom": 0}]}, "structure": {"cell": {"a": 7.325, "c": 4.449}, "sites": [["Gd", "3f", 0.4244, 0, 0], ["Mg", "3g", 0.7569, 0, 0.5], ["Ga", "1a", 0, 0, 0], ["Ga", "2d", "1/3", "2/3", 0.5]], "relaxed_in": "r²SCAN", "starting_structure": "a calculated one from the Materials Project"}, "measured": ["The measured magnetic order is antiferromagnetic, at low temperature (Canepa et al., 2000).", "A real order can be non-collinear, or repeat over a longer distance than any of the few arrangements that are calculated."], "ground_state": {"method": "r²SCAN", "program": "dft", "energy_above_hull_meV_per_atom": 0}, "notes_on_the_results": {"notes": ["By their coarse meshes of k-points, the list's energies can be several meV off.", "The magnetic order is undecided, since the lowest states are too close to rank with confidence. One of them has a net moment of 2.4 μB per formula unit, and the values are for another. Spins are opposed in 2/3 of the Gd–Gd pairs at 3.79 Å and in none at 4.45 Å. The spins form alternating (100) layers, 1.0 to 2.7 Å apart.", "This is the lowest state found from nine collinear starts. The list's distances and energies, per Gd, are from rougher runs with fewer k-points, on the structure relaxed from parallel spins. With the two compared states relaxed and with the full k-points, this state lies 30 meV per Gd below parallel spins. The list leaves out further states, from −19.8 up.", "By our own fit to the orders' energies, the couplings compete. So a non-collinear order, which this search leaves out, may be lower.", "In its magnetic order, a distortion shifts atoms by up to 0.01 Å, which is averaged out in the structure that is given."]}}